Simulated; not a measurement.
{"formula": "BaGa(BO3)F2", "space_group": "P6_3/m", "property": "point defect", "of": {"defect": "O vacancy"}, "method": {"name": "r²SCAN supercell at one k-point, searched from several starting structures in PBEsol, corrected for its size, and set against HSE06's band edges", "program": "VASP 6.6.1, with our DFT code for the band edges and the permittivity, and pydefect 0.10.1 for the correction", "known_error": "Seven anion vacancies' levels were 0.6 eV from measured ones on average; formation energies were 0.5 eV off for Schottky and Frenkel pairs, nearly all in halides, and a like calculation of neutral oxygen vacancies was 0.8 eV off."}, "notes": ["Charges from +2 to 0 were calculated, in a supercell of 64 atoms whose images lie 9.6 Å apart. There, at one mean-value k-point, away from Γ, VASP relaxed five defect structures with PBEsol, and then, with r²SCAN, the best at each charge that the defect held. A relaxation stops, often at its first step in the second functional, once it is predicted to gain under 4 meV more in the first or 8 meV in the second, and that gain is counted. One that runs out of steps may have up to 50 meV left. The size correction (after Kumagai and Oba) uses a static permittivity of 9.4 to 10.1 by axis.", "The remaining notes are on the crystal's structure and ground state.", "The gap in r²SCAN is typically 20 to 30% too narrow, by our tests."], "caution": "Some of these results are doubtful; see the notes after them.", "values": {"host_band_gap_eV": 7.21, "stable_charges": [2, 0], "further_charges_may_be_stable": true, "transition_levels": [{"charges": "+2/0", "above_valence_band_eV": 3.25, "below_conduction_band_eV": 3.96}], "formation_energy_with_fermi_level_at_valence_band_top_eV": {"+2": -4.68, "+1": -0.85, "0": 1.82}, "formation_energy_with_fermi_level_in_mid_gap_eV": 1.82, "growth_for_these_energies": {"favours_the_defect": "most", "chemical_potentials_from_elements_at_0_K_eV": {"O": -3.57}, "in_equilibrium_with": ["elemental Ga", "solid BaF₂ from the Materials Project", "solid BaB₂O₃F₂ from our own calculations"]}, "opposite_growth": {"chemical_potentials_from_elements_at_0_K_eV": {"O": -1.1}, "in_equilibrium_with": ["O₂ gas at 1000 K and 1 bar"], "adds_to_formation_energy_eV": 2.47}}, "structure": {"cell": {"a": 4.894, "c": 9.579}, "sites": [["Ba", "2b", 0, 0, 0], ["Ga", "2c", "1/3", "2/3", 0.25], ["B", "2d", "2/3", "1/3", 0.25], ["O", "6h", 0.3753, 0.0652, 0.25], ["F", "4f", "1/3", "2/3", 0.0457]], "relaxed_in": "r²SCAN", "starting_structure": "a measured one from the Crystallography Open Database"}, "ground_state": {"method": "r²SCAN", "program": "our DFT code", "energy_above_hull_meV_per_atom": 0, "magnetic_order": "none"}, "notes_on_the_results": {"notes": ["Aligned by the mean electrostatic potential, HSE06's valence-band top lies 0.86 eV below r²SCAN's, and its conduction-band bottom 0.37 eV above r²SCAN's, whose gap is 5.98 eV with the supercell's settings. Unless it is said below, a deep level stays put while those edges move, so its depth changes by that edge's shift.", "The level (+2/0) takes more than one electron at once (negative U), and there the charge +1 lies 0.58 eV higher.", "At a charge of +2, its nearest B (at first 1.37 Å away) moves about 0.45 Å outwards. At a charge of 0, its nearest B (at first 1.37 Å away) moves about 0.2 Å inwards.", "No run was made at a negative charge, since the search stops where PBEsol shows no level of the defect's own for more electrons, so such a state isn't ruled out.", "F₂ and O₂ are taken as no richer than at 1000 K and 1 bar, and all else is at 0 K. With the Fermi level less than 2.34 eV above the valence-band top its energy is below zero, so it would form until it had pushed the Fermi level back.", "HSE06 often makes so wide a gap too narrow, by a few tenths of an eV or, in the widest, by over 2 eV, so levels may lie further from one edge or both than is given, and one just inside the true gap may be missed. The edges' error also passes into the formation energies of charged states, and of those with a shallow or localised carrier."]}, "run_times": {"this_property": ["Our DFT code, r²SCAN single point (16 atoms, 75 k-points): 12 s on 4 vCPUs (AMD EPYC).", "Our DFT code, HSE06 single point with band energies (16 atoms, 32 k-points, bands at 1 k-point): 29 s on 16 vCPUs (AMD EPYC).", "Our DFT code, r²SCAN single point with band energies (16 atoms, 108 k-points, bands at 4 k-points): 19 s on 4 vCPUs (Intel Xeon).", "Our DFT code, r²SCAN DFPT Γ-point phonons, permittivity and Born charges with their ground state (16 atoms, 75 k-points, further k-points of its own for the field's response): 20 s on 16 vCPUs (AMD EPYC).", "pydefect, finite-size charge corrections, 6 runs: 2 s each on 4 vCPUs (Intel Xeon), summing to 12 s.", "Its runs, timed or not, include those on the perfect crystal, and any on an element, but not those behind its hull of competing phases."]}}